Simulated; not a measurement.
{"formula": "HfZrO4", "space_group": "P2_1", "property": "a dopant's or impurity's charge states, levels and formation energy", "of": {"defect": "Sb on Zr's site"}, "series": ["Guests on Zr's site in HfZrO4 (P2_1)", "Sb on Zr's site in different crystals"], "results": {"r²SCAN": {"method": {"name": "r²SCAN supercell at one k-point, searched from several starting structures in PBEsol, corrected for its size, and set against HSE06's band edges, with the energies of the states that are stable or nearly so from a larger supercell of 192 atoms", "program": "VASP 6.6.1 for the supercells and the alignment of the band edges, and our DFT code for the host's permittivities, gap in HSE06 and competing phases, with our own scripts for the search, the relaxations and the size correction", "known_error": "As it's run here, 16 levels of single donors were 0.12 eV from measured ones on average, or 39% of their mean depth. It gave no value for 4 more, which may be the harder ones. The tests of the method as it's run here weren't blind: the calculation, and our rules for which values count, were refined after results on those cases had been seen, though nothing was fitted to them. With earlier builds and no larger supercell, a blind test missed our pass mark on 20 donors, whose depths were 0.15 eV from measured ones on average (75% of the mean depth). Formation energies were checked only for 8 interstitial 3d metals in Si, and were 0.43 eV (16%) from measured ones on average, and mostly too low.", "formation_energies": "They are VASP's, all raised by 0.04 eV, which is our DFT code's difference from it on single points at a charge of +1, each with its own elements. That is because VASP's PAW files here are lighter. At a charge of −1 the shifted energy still lies about 0.11 eV below our DFT code's."}, "values": {"host_band_gap_in_HSE06_eV": 5.71, "stable_charges": [1, -1], "transition_levels": [{"charges": "+1/-1", "above_valence_band_eV": 3.16, "below_conduction_band_eV": 2.55}], "formation_energy_with_fermi_level_at_valence_band_top_eV": {"+1": -2.14, "0": 1.26, "-1": 4.17}, "formation_energy_with_fermi_level_in_mid_gap_eV": 0.71, "growth_for_these_energies": {"favours_the_defect": "most", "chemical_potentials_from_elements_at_0_K_eV": {"Sb": -0.57, "Zr": -7.32}, "in_equilibrium_with": ["the phases into which the crystal would decompose, in its place", "solid SbO₂ from the Materials Project", "solid ZrO₂ from the Materials Project"]}, "capture_of_a_carrier": {"charge_before": -1, "captures": "hole", "zero_phonon_line_eV": 2.91, "relaxation_energy_eV": 0.98, "mean_phonon_energy_meV": 63, "huang_rhys_factor": 15.6, "classical_barrier_to_nonradiative_capture_eV": 0.95, "emission_peak_if_radiative_eV": 1.93, "emission_width_at_300_K_eV": 0.64}}, "bader_charges": {"method": "Bader's partition of r²SCAN's density in our DFT code, on VASP's structures and spins, in units of e. They are usually much smaller than formal charges.", "by_the_cell's_charge": {"+1": {"guest": 3.04, "atom_that_it_replaces": 2.69, "nearest_neighbours": [{"element": "O", "count": 7, "mean_charge": -1.33, "in_the_perfect_crystal": -1.36}]}, "−1": {"guest": 2.07, "atom_that_it_replaces": 2.69, "nearest_neighbours": [{"element": "O", "count": 6, "mean_charge": -1.35, "in_the_perfect_crystal": -1.36}]}}}, "second_code": {"method": "Our DFT code repeated the stable states in r²SCAN as single points on VASP's structures and spins, with its own PAW files and its own energies of the elements. It then searched each for a lower electronic state, with the spin free and the atoms held. The structures, the band edges, any change in a larger supercell and any hydrogen-like estimate are taken from the first calculation, so those aren't checked.", "levels_above_valence_band": {"(+1/−1)": {"VASP_eV": 3.16, "dft_eV": 3.21, "difference_as_percent_of_the_gap": 1.0}}, "formation_energy_from_the_elements_in_mid_gap": {"VASP_eV": 7.41, "dft_eV": 7.46, "difference_as_percent": 0.6}, "search_by_charge": {"+1": "It found no state more than 0.05 eV lower.", "−1": "It found no state more than 0.05 eV lower."}}, "g0w0": {"method": "Our DFT code ran G₀W₀ from r²SCAN, without spin–orbit coupling, on the host's own cell, with a k-mesh of 3×3×3, and on the defect's closed shells, with the supercell's 96 sites and one k-point. A closed shell's quasiparticle gives the level with the atoms held, and our own code corrects that for the cell's size, taking its charge as a point. VASP's energy of the relaxation that follows is added where an electron leaves, and subtracted where one arrives. A level that takes several electrons at once is the mean of its steps. These levels weren't converged in the cell's size or checked against measurements, and a d or f level can depend strongly on the functional from which G₀W₀ starts.", "host's_gap_eV": 6.01, "levels": {"(+1/−1)": {"r²SCAN's_level_as_percent_of_HSE06's_gap": 55, "G₀W₀'s_level_above_its_valence_band_eV": 3.19, "as_percent_of_its_gap": 53, "steps": [{"from_charge": 1, "to_charge": 0, "G₀W₀'s_level_with_the_atoms_held_eV": 4.76, "r²SCAN's_relaxation_energy_eV": 1.21}, {"from_charge": -1, "to_charge": 0, "G₀W₀'s_level_with_the_atoms_held_eV": 1.88, "r²SCAN's_relaxation_energy_eV": 0.98, "change_in_a_larger_supercell_eV": -0.03}]}}}}, "HSE06": {"method": {"name": "HSE06 supercell at one k-point, with the atoms relaxed from where r²SCAN left them after a search in PBEsol, and corrected for its size, with r²SCAN's changes of energy in a larger supercell of 192 atoms", "program": "Our DFT code, after the semilocal runs in VASP 6.6.1, with our own scripts for the search, the relaxations and the size correction", "known_error": "As it's run here, 19 levels of single donors were 0.10 eV from measured ones on average, or 32% of their mean depth. It gave no value for 1 more, which may be the harder ones. The tests of the method as it's run here weren't blind: the calculation, and our rules for which values count, were refined after results on those cases had been seen, though nothing was fitted to them. With an earlier build of VASP, no larger supercell and the atoms held, a blind test missed our pass mark on 20 donors, whose depths were 0.13 eV from measured ones on average (59% of the mean depth)."}, "values": {"host_band_gap_eV": 5.74, "stable_charges": [1, -1], "transition_levels": [{"charges": "+1/-1", "above_valence_band_eV": 3.25, "below_conduction_band_eV": 2.48}]}}, "DD-RSH-CAM": {"method": {"name": "DD-RSH-CAM supercell at one k-point, with the atoms relaxed from where r²SCAN left them after a search in PBEsol, and corrected for its size, with r²SCAN's changes of energy in a larger supercell of 192 atoms", "program": "Our DFT code, after the semilocal runs in VASP 6.6.1, with our own scripts for the search, the relaxations and the size correction", "known_error": "As it's run here, 20 levels of single donors were 0.15 eV from measured ones on average, or 50% of their mean depth, and mostly too deep. The tests of the method as it's run here weren't blind: the calculation, and our rules for which values count, were refined after results on those cases had been seen, though nothing was fitted to them. With an earlier build of VASP, no larger supercell and the atoms held, a blind test missed our pass mark on 17 donors, whose depths were 0.19 eV from measured ones on average (79% of the mean depth)."}, "values": {"host_band_gap_eV": 6.72, "stable_charges": [1, -1], "transition_levels": [{"charges": "+1/-1", "above_valence_band_eV": 3.98, "below_conduction_band_eV": 2.74}]}}}, "agreement": "The functionals r²SCAN, HSE06 and DD-RSH-CAM agree that this defect can turn positive (a donor level) or negative (an acceptor level), and that it is stable at a charge of +1 and −1. A level counts here however deep it is, and needn't dope the crystal. The one level that can be compared is (+1/−1): r²SCAN, HSE06 and DD-RSH-CAM put it 55%, 57% and 59% of the way up their gaps, and differ by 4% of the gap. These results aren't independent: the hybrids start from r²SCAN's structures and spins, or from each other's, and try no other charge, and r²SCAN takes HSE06's band edges.", "formation_energy_from_the_elements_in_mid_gap": {"about": "The guest comes from its element at 0 K, and any atom that it replaces returns to its own, so no compound limits their chemical potentials. The Fermi level is in the middle of HSE06's gap, and each method has its own lowest charge there. The elements have r²SCAN's structures and magnetic orders in each method, but for weak moments and moves worth under 0.05 eV, and any change that r²SCAN found in a larger supercell is added in each. Unless it's noted otherwise, the r²SCAN and rev-vdW-DF2 values are VASP's, shifted by our DFT code's difference from it on single points in r²SCAN. The HSE06 value comes from the same code and supercells as its levels, with no dispersion forces. The rev-vdW-DF2 value comes from single points in VASP on r²SCAN's structures and spins, at each charge within 0.5 eV of the lowest in r²SCAN. HSE06's and rev-vdW-DF2's formation energies haven't been checked against measurements. HSE06's value rests on elemental Zr, and a hybrid is poorly suited to a metal with partly filled d bands.", "r²SCAN": {"program": "VASP, shifted towards our DFT code", "charge": 1, "energy_eV": 7.46}, "HSE06": {"program": "our DFT code", "charge": 1, "energy_eV": 7.43, "by_charge_with_fermi_level_at_valence_band_top_eV": {"+1": 4.56, "−1": 11.07}}, "rev-vdW-DF2": {"program": "VASP, shifted towards our DFT code", "charge": 1, "energy_eV": 7.33}, "agreement": {"on_the_sign": "they agree", "spread_eV": 0.13, "spread_as_percent_of_the_mean_size": 2}}, "explaining_quantities": {"about": "These are for the first supercell, and the charges that came out stable, except those whose energy is only an estimate. Each functional relaxes from the last one's structure, and stops once it's predicted to gain under 8 meV more (16 in r²SCAN, after its first step), so distances may be a few hundredths of an Å off its own minimum, or still the last one's. One k-point can split bonds that should be equal, by as much as 6% for a soft centre in a narrow gap, and so a splitting of that size doesn't show a real distortion. A guest's move off its site may be false too. Orbitals are Kohn–Sham ones at the supercell's one k-point, which misses the band edges, and count from that functional's own valence-band top with no correction for the cell's charge, so they aren't transition levels. The nearest atoms needn't all be bonded.", "host_band_edges_on_r²SCAN's_structure_with_the_mean_potentials_aligned": {"r²SCAN": {"valence_band_top_eV": 0.0, "conduction_band_bottom_eV": 4.57}, "HSE06": {"valence_band_top_eV": -0.73, "conduction_band_bottom_eV": 4.98}}, "host_static_permittivity_in_r²SCAN_principal_values": [20.5, 24.6, 25.8], "r²SCAN": {"moments_and_shares": "within VASP's atomic spheres", "nearest_atoms_of_the_replaced_atom_Å": {"O": [2.04, 2.14, 2.14, 2.15, 2.17, 2.27, 2.27]}, "by_charge": {"+1": {"nearest_atoms_Å": {"O": [1.97, 2.03, 2.03, 2.05, 2.06, 2.14, 2.37]}, "guest_off_its_site_Å": 0.1, "largest_move_of_a_host_atom_Å": 0.13, "the_cell's_moment_μB": 0, "highest_filled_orbital": {"eV": -0.11, "percent_on_the_guest": 0}, "lowest_empty_orbital": {"eV": 3.46, "percent_on_the_guest": 33}}, "-1": {"nearest_atoms_Å": {"O": [2.09, 2.12, 2.18, 2.31, 2.38, 2.51, 2.59]}, "guest_off_its_site_Å": 0.15, "largest_move_of_a_host_atom_Å": 0.25, "the_cell's_moment_μB": 0, "highest_filled_orbital": {"eV": 1.68, "percent_on_the_guest": 31}, "lowest_empty_orbital": {"eV": 4.62, "percent_on_the_guest": 0}}}}, "HSE06": {"moments_and_shares": "Hirshfeld's and Voronoi's, in our DFT code", "nearest_atoms_of_the_replaced_atom_Å": {"O": [2.04, 2.13, 2.14, 2.15, 2.16, 2.25, 2.26]}, "by_charge": {"+1": {"nearest_atoms_Å": {"O": [1.94, 1.98, 1.99, 2.0, 2.02, 2.11, 2.68]}, "guest_off_its_site_Å": 0.19, "largest_move_of_a_host_atom_Å": 0.23, "the_cell's_moment_μB": 0, "highest_filled_orbital": {"eV": -0.12, "percent_on_the_guest": 0}, "lowest_empty_orbital": {"eV": 5.01, "percent_on_the_guest": 25}}, "-1": {"nearest_atoms_Å": {"O": [2.09, 2.1, 2.17, 2.32, 2.38, 2.53, 2.62]}, "guest_off_its_site_Å": 0.17, "largest_move_of_a_host_atom_Å": 0.27, "the_cell's_moment_μB": 0, "highest_filled_orbital": {"eV": 1.98, "percent_on_the_guest": 30}, "lowest_empty_orbital": {"eV": 5.81, "percent_on_the_guest": 0}}}}, "DD-RSH-CAM": {"moments_and_shares": "Hirshfeld's and Voronoi's, in our DFT code", "nearest_atoms_of_the_replaced_atom_Å": {"O": [2.03, 2.12, 2.12, 2.13, 2.16, 2.25, 2.29]}, "by_charge": {"+1": {"nearest_atoms_Å": {"O": [1.93, 1.97, 1.98, 1.98, 2.01, 2.1, 2.78]}, "guest_off_its_site_Å": 0.21, "largest_move_of_a_host_atom_Å": 0.29, "the_cell's_moment_μB": 0, "highest_filled_orbital": {"eV": -0.11, "percent_on_the_guest": 0}, "lowest_empty_orbital": {"eV": 6.22, "percent_on_the_guest": 23}}, "-1": {"nearest_atoms_Å": {"O": [2.04, 2.05, 2.12, 2.38, 2.4, 2.58, 2.71]}, "guest_off_its_site_Å": 0.21, "largest_move_of_a_host_atom_Å": 0.32, "the_cell's_moment_μB": 0, "highest_filled_orbital": {"eV": 2.22, "percent_on_the_guest": 33}, "lowest_empty_orbital": {"eV": 6.8, "percent_on_the_guest": 0}}}}}, "structure": {"host": {"relaxed_in": "r²SCAN", "relaxed_by": "our DFT code", "cell": {"a": 5.051, "b": 5.078, "c": 5.266, "beta": 90.03}, "sites": [["Hf", "2a", 0.2324, 0, 0.032], ["Zr", "2a", 0.234, 0.501, 0.4687], ["O", "2a", 0.0368, 0.2497, 0.7328], ["O", "2a", 0.0386, 0.7501, 0.7708], ["O", "2a", 0.428, 0.1385, 0.3663], ["O", "2a", 0.4337, 0.6431, 0.1328]], "starting_structure": "an ordered model of a disordered alloy, made by putting other elements into a structure from the Materials Project or the Crystallography Open Database and relaxing it with the learned potential PET-OMat"}, "defect_in_r²SCAN": {"supercell_vectors_Å": [[-0.005, 0.0, 10.532], [10.099, 0.0, 5.265], [-0.002, 10.155, 5.266]], "the_16_nearest_atoms_from_the_guest_by_charge_Å": {"+1": [["O", 1.6, 0.71, 0.92], ["O", -0.96, -1.13, 1.38], ["O", 0.97, -1.72, -0.46], ["O", -1.31, 1.29, -0.91], ["O", 0.97, 0.74, -1.66], ["O", -1.33, -1.17, -1.19], ["O", -1.0, 1.34, 1.68], ["O", 1.67, -1.76, 2.17], ["Hf", -0.01, -2.49, -2.27], ["Hf", -0.02, 2.6, -2.23], ["O", 0.95, 3.3, -0.48], ["Zr", -2.39, -2.48, 0.39], ["Hf", -2.39, 0.05, -2.59], ["Zr", -2.39, 2.61, 0.42], ["O", -3.36, 0.78, 0.95], ["Hf", -2.37, 0.08, 2.7]], "-1": [["O", 1.76, 0.73, 0.87], ["O", 0.86, -1.86, -0.55], ["O", 0.9, 0.81, -1.82], ["O", -1.19, -1.27, 1.52], ["O", -1.56, -1.26, -1.28], ["O", -1.67, 1.43, -1.21], ["O", -1.28, 1.43, 1.74], ["O", 1.53, -1.74, 2.11], ["Hf", -0.16, -2.5, -2.3], ["O", 0.83, 3.28, -0.52], ["Hf", -0.18, 2.6, -2.28], ["Zr", -2.5, -2.47, 0.36], ["Zr", -2.48, 2.57, 0.35], ["Zr", 2.58, -2.49, 0.38], ["Hf", -2.48, 0.08, -2.61], ["Hf", -2.5, 0.05, 2.66]]}}}, "notes": {"on all the methods": ["Charges from +1 to −1 were calculated, in a supercell of 96 atoms whose images lie 10.5 Å apart. There, at one mean-value k-point, away from Γ, VASP relaxed 35 defect structures with PBEsol, and then, with r²SCAN, the best at each charge that the defect held. A relaxation stops, often at its first step in the second functional, once it is predicted to gain under 4 meV more in the first or 8 meV in the second (16 after its first step), and that gain is counted. One that runs out of steps may have up to 50 meV left. The size correction (after Kumagai and Oba) uses a static permittivity of 20 to 26 by axis. Of the structures in PBEsol, 12 began from random distortions, at charges of +1, 0 and −1. Where PBEsol left other forms near the best there, the lowest few were relaxed in r²SCAN too. Last, two in PBEsol began from the best structure of a nearby charge. That stage found no clearly lower state that is counted.", "Only the nearest neighbours are listed, so longer bonds may be left out.", "Every value leaves out spin–orbit coupling, which in r²SCAN narrows the host's gap by 0.03 eV (1%).", "The host was relaxed with its symmetry kept. On a coarser k-mesh that both codes took, VASP's gap with the supercell's PAW files differs from our DFT code's in HSE06 by −0.027 eV (−0.5%), and in DD-RSH-CAM by −0.045 eV (−0.7%). The conduction-band bottom is set by our DFT code's gap, so depths below it from VASP's cells would change by as much against VASP's own.", "DD-RSH-CAM's share of exact exchange comes from the electronic permittivity in r²SCAN, and wasn't made self-consistent. Fitted to the screening in the random-phase approximation on r²SCAN's bands, its inverse range is 1.51 Å⁻¹.", "The search can still miss a lower structure. In 91 settled defects of a random sample, twelve further random starting structures at each charge that they held lowered the least energy at some Fermi level by over 0.1 eV in 11, in r²SCAN's first supercell. The median of those falls was 0.4 eV (17% of the gap), and the largest 1.9 eV. Counting unstable charges too, 27 of 424 states fell by over 0.1 eV. This record's values include no such further random structures.", "To scale any error here, 0.1 eV is 1.8% of this crystal's gap in HSE06. The tests and other runs of ours that the methods' notes cite mostly used earlier builds of the programs."], "on r²SCAN": ["Aligned by the mean electrostatic potential, HSE06's valence-band top lies 0.73 eV below r²SCAN's, and its conduction-band bottom 0.41 eV above r²SCAN's, whose gap is 4.57 eV with the supercell's settings. Unless it is said below, a deep level stays put while those edges move, so its depth changes by that edge's shift.", "With r²SCAN, VASP also relaxed the states that are stable or nearly so in a larger supercell, of 192 atoms whose images lie 14.3 Å apart, and corrected them likewise. That changed their energies by 0.00 eV at +1, 0.00 eV at 0 and −0.03 eV at −1. The results include those changes, while the structures and the relaxation that follows a capture are the first cell's. Any other charge takes the change of the nearest one that was repeated. Counting from the valence-band top, the first cell alone gave (+1/−1) at 3.17 eV.", "The level (+1/−1) takes more than one electron at once (negative U), and there the charge 0 lies 0.25 eV higher.", "At a charge of +1, it has 7 O at 1.97 to 2.37 Å, where Zr had 7 O at 2.04 to 2.26 Å. At a charge of −1, it has 6 O at 2.09 to 2.51 Å, where Zr had 7 O at 2.04 to 2.26 Å (of which 1 O is now 2.59 Å away).", "These energies put the crystal 19 meV per atom above its competing phases of other formulas, which is within the functional's error, so it is taken as level with them, which narrows the chemical potentials' range or fixes them.", "At a charge of −1 the defect can capture a hole from the valence-band top, which frees 2.91 eV. The atoms then move, by 1.8 amu^½ Å in mass-weighted distance, and give 0.98 eV to phonons, so the emission peaks at 1.93 eV. Of that relaxation, 0.30 eV is the correction for the cell's size, mostly for the ions' polarisation beyond it. The motion and its forces are only those within the cell. By the forces that set off that motion, the phonons' mean energy is 63 meV, and so the Huang–Rhys factor is 16. That makes the band 0.58 eV wide at half its height in the cold, and 0.64 eV at 300 K. The two states' parabolas cross 0.95 eV up, which is the classical barrier to capture without light. Any error in HSE06's gap passes into these energies. This capture is at the level (0/−1), 2.91 eV above the valence-band top and 2.80 eV below the conduction-band bottom. That isn't among the levels above, since the state at a charge of 0 misses being stable by 0.25 eV where it comes nearest. In that state, with one unpaired electron and 33% of the atoms' spin on one Sb, it has 6 O at 2.05 to 2.30 Å, where Zr had 7 O at 2.04 to 2.26 Å (of which 1 O is now 2.51 Å away). Stiff modes rule the phonons' mean energy, so the Huang–Rhys factor is a lower bound. The hole is taken from its band's edge, though by this method it first traps itself in this crystal, by 0.58 eV, which would lower the zero-phonon line by as much. In our tests of an earlier version of this method in GaN, emission peaks were 0.15 to 0.9 eV too low, or 4 to 26% of its gap.", "O₂ is taken as no richer than at 1000 K and 1 bar, and all else is at 0 K. With the Fermi level less than 2.14 eV above the valence-band top, or less than 1.54 eV below the conduction-band bottom, its energy is below zero, so it would form until it had pushed the Fermi level back.", "HSE06 often makes so wide a gap too narrow, by a few tenths of an eV or, in the widest, by over 2 eV, so levels may lie further from one edge or both than is given, and one just inside the true gap may be missed. The edges' error also passes into the formation energies of charged states, and of those with a shallow or localised carrier.", "The chemical potentials rest on energies at 0 K in r²SCAN, by our DFT code, of the elements, the host and any competing phases, each relaxed within its symmetry and searched for lower magnetic states in small cells. Those phases were picked from lists of known and predicted crystals by earlier calculations and learned potentials' estimates, so one may have been missed. Unmeasured cells that seem to be only the host with a little of the guest weren't counted.", "The formation energy depends only on the difference between the two chemical potentials, and other pairs may give the same."], "on HSE06": ["Our DFT code then relaxed the perfect cell and three of the defect's structures in HSE06, on the same lattice. The perfect cell's atoms moved by up to 0.02 Å, which gained 0.13 eV, and the defect's structures were given the same moves beforehand. The valence-band top and the gap of 5.74 eV are HSE06's by our DFT code for the crystal's own cell, whose atoms were relaxed likewise, but on a k-mesh and with its symmetry kept. That widened the gap by 0.03 eV.", "At each structure's end our DFT code searched for a lower electronic state, with the net spin free. The atoms were held in that search, so it can miss a state that is lower only once they have moved. For the states that count it found none more than 0.03 eV lower.", "With r²SCAN, VASP also relaxed the states that are stable or nearly so in a larger supercell, of 192 atoms whose images lie 14.3 Å apart, and corrected them likewise. That changed their energies by 0.00 eV at +1, 0.00 eV at 0 and −0.03 eV at −1. HSE06 wasn't run in that cell, and its energies at those charges are given the same changes. Any other charge takes the change of the nearest one that was repeated.", "As the Fermi level rises through the gap, the defect's charge goes from +1 to −1. (+1/−1) lies 3.25 eV above the valence-band top and 2.48 eV below the conduction-band bottom. It takes more than one electron at once (negative U), and there the charge 0 lies 0.36 eV higher.", "Counting from the valence-band top, the study from r²SCAN's energies, in HSE06's gap of 5.71 eV on r²SCAN's structure, has (+1/−1) at 3.16 eV.", "At a charge of +1, it has 6 O at 1.94 to 2.11 Å, where Zr had 7 O at 2.03 to 2.26 Å (of which 1 O is now 2.68 Å away). At a charge of −1, it has 6 O at 2.09 to 2.53 Å, where Zr had 7 O at 2.03 to 2.26 Å (of which 1 O is now 2.62 Å away).", "The defect's own relaxation in HSE06 gained 0.09 eV at +1, 0.02 eV at 0 and 0.02 eV at −1.", "The following capture's numbers are only for information, and aren't settled, since one of its two states isn't counted as stable. At a charge of −1 the defect can capture a hole from the valence-band top, which frees 2.89 eV. The atoms then move, by 2.0 amu^½ Å in mass-weighted distance, and give 1.10 eV to phonons, so the emission peaks at 1.80 eV. Of that relaxation, 0.31 eV is the correction for the cell's size, mostly for the ions' polarisation beyond it. The motion and its forces are only those within the cell. By the forces that set off that motion, the phonons' mean energy is 65 meV, and so the Huang–Rhys factor is 17. That makes the band 0.63 eV wide at half its height in the cold, and 0.68 eV at 300 K. The two states' parabolas cross 0.73 eV up, which is the classical barrier to capture without light. Any error in HSE06's gap passes into these energies. This capture is at the level (0/−1), 2.89 eV above the valence-band top and 2.84 eV below the conduction-band bottom. That isn't among the levels above, since the state at a charge of 0 misses being stable by 0.36 eV where it comes nearest. In that state, with one unpaired electron and 32% of the atoms' spin on one Sb, it has 6 O at 2.04 to 2.31 Å, where Zr had 7 O at 2.03 to 2.26 Å (of which 1 O is now 2.54 Å away).", "HSE06 often makes so wide a gap too narrow, by a few tenths of an eV or, in the widest, by over 2 eV, so levels may lie further from one edge or both than is given, and one just inside the true gap may be missed."], "on DD-RSH-CAM": ["Our DFT code then relaxed the perfect cell and three of the defect's structures in DD-RSH-CAM, on the same lattice. The perfect cell's atoms moved by up to 0.06 Å, which gained 0.25 eV, and the defect's structures were given the same moves beforehand. The valence-band top and the gap of 6.72 eV are DD-RSH-CAM's by our DFT code for the crystal's own cell, whose atoms were relaxed likewise, but on a k-mesh and with its symmetry kept. That widened the gap by 0.06 eV. DD-RSH-CAM's share of exact exchange falls from 100% at short range to 20% at long range, which is the inverse of the crystal's electronic permittivity, and is half way between at 0.3 Å. Where a band edge is made of d levels whose shell isn't full, DD-RSH-CAM's gap can be far too wide: by 1 to 3 eV in the monoxides from MnO to NiO (Liu et al., 2020, J. Phys.: Condens. Matter 32, 015502). In our tests it is 0.7 eV too wide in TiO₂, whose shell is empty, and in LiCoO₂, whose cobalt has no moment, it is 6.5 eV where HSE06 gives 4.2.", "At each structure's end our DFT code searched for a lower electronic state, with the net spin free. The atoms were held in that search, so it can miss a state that is lower only once they have moved. For the states that count it found none more than 0.03 eV lower.", "With r²SCAN, VASP also relaxed the states that are stable or nearly so in a larger supercell, of 192 atoms whose images lie 14.3 Å apart, and corrected them likewise. That changed their energies by 0.00 eV at +1, 0.00 eV at 0 and −0.03 eV at −1. DD-RSH-CAM wasn't run in that cell, and its energies at those charges are given the same changes. Any other charge takes the change of the nearest one that was repeated.", "As the Fermi level rises through the gap, the defect's charge goes from +1 to −1. (+1/−1) lies 3.98 eV above the valence-band top and 2.74 eV below the conduction-band bottom. It takes more than one electron at once (negative U), and there the charge 0 lies 0.44 eV higher.", "Counting from the valence-band top, the study from r²SCAN's energies, in HSE06's gap of 5.7 eV, has (+1/−1) at 3.16 eV. That puts (+1/−1) 2.55 eV below HSE06's conduction-band bottom.", "At a charge of +1, it has 6 O at 1.93 to 2.10 Å, where Zr had 7 O at 2.03 to 2.29 Å (of which 1 O is now 2.78 Å away). At a charge of −1, it has 5 O at 2.04 to 2.40 Å, where Zr had 7 O at 2.03 to 2.29 Å (of which 2 O are now 2.58 to 2.71 Å away).", "The defect's own relaxation in DD-RSH-CAM gained 0.16 eV at +1, 0.03 eV at 0 and 0.06 eV at −1.", "The following capture's numbers are only for information, and aren't settled, since one of its two states isn't counted as stable. At a charge of −1 the defect can capture a hole from the valence-band top, which frees 3.54 eV. The atoms then move, by 2.4 amu^½ Å in mass-weighted distance, and give 1.18 eV to phonons, so the emission peaks at 2.36 eV. Of that relaxation, 0.31 eV is the correction for the cell's size, mostly for the ions' polarisation beyond it. The motion and its forces are only those within the cell. By the forces that set off that motion, the phonons' mean energy is 63 meV, and so the Huang–Rhys factor is 19. That makes the band 0.64 eV wide at half its height in the cold, and 0.70 eV at 300 K. The two states' parabolas cross 1.2 eV up, which is the classical barrier to capture without light. Any error in DD-RSH-CAM's gap passes into these energies. This capture is at the level (0/−1), 3.54 eV above the valence-band top and 3.18 eV below the conduction-band bottom. That isn't among the levels above, since the state at a charge of 0 misses being stable by 0.44 eV where it comes nearest. In that state, with one unpaired electron and 46% of the atoms' spin on one Sb and one O, it has 6 O at 2.01 to 2.30 Å, where Zr had 7 O at 2.03 to 2.29 Å (of which 1 O is now 2.64 Å away)."]}, "run_times": ["HSE06 single point, with a search for lower states, in our DFT code, 2 runs (96 atoms): 774 to 2,842 s each on 8 vCPUs (AMD EPYC, Intel Xeon).", "HSE06 relaxation, with a search for lower states, in our DFT code, 4 runs (96 atoms): 505 to 2,474 s each on 8 vCPUs (AMD EPYC, Intel Xeon).", "HSE06 band edges of the host in our DFT code (12 atoms): 17 s on 16 vCPUs (AMD EPYC).", "HSE06 relaxation of the host's own cell in our DFT code (12 atoms): 60 s on 8 vCPUs (Intel Xeon).", "HSE06 band edges of the host in our DFT code (12 atoms): 54 s on 8 vCPUs (Intel Xeon).", "DD-RSH-CAM single point, with a search for lower states, in our DFT code, 2 runs (96 atoms): 1,252 to 2,718 s each on 8 vCPUs (AMD EPYC, Intel Xeon).", "DD-RSH-CAM relaxation, with a search for lower states, in our DFT code, 4 runs (96 atoms): 1,147 to 5,637 s each on 8 vCPUs (AMD EPYC, Intel Xeon).", "DD-RSH-CAM band edges of the host in our DFT code (12 atoms): 31 s on 16 vCPUs (AMD EPYC).", "DD-RSH-CAM relaxation of the host's own cell in our DFT code (12 atoms): 119 s on 8 vCPUs (AMD EPYC).", "DD-RSH-CAM band edges of the host in our DFT code (12 atoms): 67 s on 8 vCPUs (AMD EPYC).", "HSE06 single point of a reference in our DFT code, 2 runs (2 atoms): 36 to 41 s each on 8 vCPUs (AMD EPYC).", "r²SCAN single point, with a search for lower states, in our DFT code, 3 runs (96 atoms): 56 to 157 s each on 8 vCPUs (AMD EPYC, Intel Xeon).", "r²SCAN single point of a reference in our DFT code, 2 runs (2 atoms): 5 to 8 s each on 8 vCPUs (AMD EPYC).", "G₀W₀ of the host in our DFT code (12 atoms): 27 s on 16 vCPUs (AMD EPYC).", "G₀W₀ of a doped supercell in our DFT code, 2 runs (96 atoms): 109 to 112 s each on 16 vCPUs (AMD EPYC)."]}